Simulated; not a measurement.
{"formula": "PbSe", "space_group": "Fm-3m", "property": "the elastic constants, and the bulk, shear and Young's moduli", "method": {"name": "small strains, starting from the crystal as relaxed in r²SCAN+D4", "program": "our DFT code", "run_in": "r²SCAN+D4", "as_run": ["Our DFT code strained the relaxed crystal, in r²SCAN+D4."], "in_general": "The cell is strained slightly along each independent direction, its atoms are relaxed, and the elastic constants are read from the stresses, in the ground state's own method and magnetic order. The moduli are Hill's means for a dense polycrystal at 0 K. They say how a perfect crystal gives at first, and nothing of when it yields or breaks. Our DFT code, VASP or ABINIT gives the forces and stresses, and our own scripts fit the constants to them. Outside our DFT code they also relax the atoms, and they correct VASP's stress for its cutoff."}, "notes": ["Our DFT code strained the relaxed crystal, in r²SCAN+D4."], "caution": "Some of these results are doubtful; see the notes after them.", "values": {"bulk_modulus_in_GPa": 52, "shear_modulus_in_GPa": 30, "Young's_modulus_in_GPa": 76}, "structure": {"cell": {"a": 6.152}, "sites": [["Pb", "4a", 0, 0, 0], ["Se", "4b", 0.5, 0.5, 0.5]], "relaxed_in": "r²SCAN+D4", "starting_structure": "a measured one from the Crystallography Open Database"}, "notes_on_the_results": {"notes": ["Elastic constants in GPa (atoms relaxed under strains of about 1%): C₁₁ = 133, C₁₂ = 11.5, C₄₄ = 18.2.", "A polycrystal, by Hill's mean: bulk modulus 52.1 GPa, shear modulus 30.3 GPa, Young's modulus 76.1 GPa, Poisson's ratio 0.26. The crystal is so anisotropic that the mean is only a rough guide, since Reuss's and Voigt's bounds put the shear modulus between 25.3 and 35.2 GPa.", "A scan of these strained cells with the program dftd4 found no sharp step in D4."]}, "run_times": {"this_calculation": ["Our DFT code, r²SCAN+D4 relaxation in a fixed cell for the elastic constants, 3 runs (2 atoms, 1,024 k-points, 1 step): 5 to 11 s each on 4 vCPUs, summing to 26 s.", "dftd4, D4 dispersion coefficients under strain (2 atoms): 1 s on 4 vCPUs (AMD EPYC).", "Together these used 1.8 vCPU-minutes."]}}